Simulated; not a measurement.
{"formula": "Fr2MnVS4", "space_group": "C2/c", "property": "electric field gradients and quadrupole couplings", "method": {"name": "r²SCAN+rVV10", "program": "dft", "known_error": "In our tests on 74 crystals, none a known magnet or with a U, 83 quadrupole couplings lay typically 10% from the measured ones, but small ones can be far off, and in four salts with nearly degenerate d orbitals Fe's Mössbauer splittings were mostly 1.6 to 3 times too large."}, "notes": ["The gradients are for atoms at rest. Vzz is the tensor's principal value of largest size. A coupling is the size of eQVzz/h, for the isotope's tabulated quadrupole moment Q (Stone, IAEA, INDC(NDS)-0833, 2021). A site's number counts its element's sites in the structure's order.", "We haven't compared a gradient at Fr with measurement, so the known error doesn't cover it.", "The gradients are those of the magnetic state, whose order, uneven filling of the orbitals or slight distortion can give a site a gradient or an asymmetry that the structure's symmetry forbids. Where it makes a site's atoms differ, the largest is given. An NQR line leaves out the hyperfine field of that order, which would split it.", "The values leave out spin–orbit coupling.", "The remaining notes are on the crystal's structure and ground state.", "Nearly all the compounds of Fr from which the hull is built are copies of like elements' compounds, so a missing competing phase is likelier than usual.", "Without a U, the gap in r²SCAN+rVV10 of a compound with moments on an open d shell can be several times too narrow.", "r²SCAN+rVV10 can choose the wrong magnetic order, or give one to a crystal that really has none."], "caution": "Some of these results are doubtful; see the notes after them.", "values": {"sites": {"Fr": {"Vzz_1e21_V_per_m2": 13.4, "asymmetry": 0.36}, "Mn": {"Vzz_1e21_V_per_m2": -4.09, "asymmetry": 0.37, "isotope": "55Mn", "quadrupole_coupling_size_MHz": 32.7, "highest_NQR_line_MHz": 9.56}, "V": {"Vzz_1e21_V_per_m2": -7.29, "asymmetry": 0.12, "Vzz_axis": "along b", "isotope": "51V", "quadrupole_coupling_size_MHz": 9.17, "highest_NQR_line_MHz": 1.96}, "S1": {"Vzz_1e21_V_per_m2": -0.88, "asymmetry": 0.99, "isotope": "33S", "quadrupole_coupling_size_MHz": 1.48, "highest_NQR_line_MHz": 0.854}, "S2": {"Vzz_1e21_V_per_m2": 0.77, "asymmetry": 0.77, "isotope": "33S", "quadrupole_coupling_size_MHz": 1.29, "highest_NQR_line_MHz": 0.705}}}, "structure": {"cell": {"a": 13.777, "b": 5.591, "c": 14.335, "beta": 117.6}, "sites": [["Fr", "8f", 0.1543, 0.2338, 0.076], ["Mn", "4e", 0, 0.005, 0.25], ["V", "4e", 0, 0.5044, 0.25], ["S", "8f", 0.0883, 0.2656, 0.6885], ["S", "8f", 0.1168, 0.2802, 0.3791]], "relaxed_in": "r²SCAN+rVV10", "starting_structure": "a guess, made by putting other elements into another crystal's structure, with its cell estimated from like compounds, by learned potentials and a fit to DFT's volumes"}, "ground_state": {"method": "r²SCAN+rVV10", "program": "dft", "energy_above_hull_meV_per_atom": 14, "magnetic_order": "antiferromagnetic", "kind_of_order_is_decided_in_this_method": false}, "notes_on_the_results": {"notes": ["By Löwdin's projections, V's d orbitals hold 3.77 electrons, and dxy + dx²−y² − (dxz + dyz)/2 − dz² is −0.51, with z along the axis of Vzz. These counts move charge from anions to cations, so they compare only between sites with like neighbours, and to about 0.03 electron. A positive imbalance makes Vzz more positive, but uneven p orbitals, which aren't counted, often outweigh it.", "Where the asymmetry is near 1, Vzz's sign and axis say little.", "The remaining notes are on the crystal's structure and ground state.", "The crystal's relaxation began in space group Fddd with 16 atoms in the primitive cell, and didn't keep that symmetry.", "The pattern of the opposed spins is in doubt, since the order that was lowest in rougher runs seems to lack a change of structure by which the ground state gained."]}, "run_times": {"this_property": ["r²SCAN+rVV10 single point with electric field gradients (32 atoms, 60 k-points, spin-polarised): 6.3 min on 16 vCPUs (Intel Xeon).", "r²SCAN+rVV10 single point (32 atoms, 60 k-points, spin-polarised): 6.0 min on 16 vCPUs (Intel Xeon).", "Together these used 3.3 vCPU-hours."]}}